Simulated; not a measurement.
{"title": "Sc dissolved in θ-TaN", "series": ["Guests in θ-TaN, on the Ta site", "Sc in conducting nitrides, on a metal's site"], "method": "Plane-wave PAW DFT in our DFT code, in a neutral periodic cell of the ideal crystal, of fixed size, at 0 K, with no zero-point energy or spin–orbit coupling. The learned potential PET-OMat-S 1.0 proposed starting structures, and gives none of the values. r²SCAN relaxed them with quicker settings: a 2×2×2 k-mesh, a smearing of 0.2 eV, coarser grids, larger cores for a host's late metals, and plane waves that fade out around 390 eV. r²SCAN's energies are single points at those structures, on a 6×6×6 mesh (interpolated from a coarser one) with that cutoff at 510 eV and a search for lower electronic and magnetic states, and are extrapolated from a smearing of 0.1 eV to none. PBEsol, RPBE and optB86b-vdW gave single points on the coarse mesh, with spin only where r²SCAN has moments and with those structures stretched to each one's own lattice, and take r²SCAN's correction for the mesh. Tantalum has 13 valence electrons.", "definitions": "A solution energy is that of putting one guest atom in the crystal, and is positive where that costs energy. The guest comes from hexagonal close-packed Sc. A removed host atom goes to a reservoir at either of two limits. Each is where the host meets that pure element (body-centred cubic Ta; N₂ gas) or, if that comes first, where the other element's vacancies cost nothing. Each method has its own limits, which are named as in r²SCAN. These are outer bounds, which ignore antisites, the host's other compounds and any that the guest would form. A relaxation volume is by how much the defect would swell the crystal at a fixed shape (which the bulk modulus also assumes), from the cell's pressure. The strain energy is roughly what that swelling would take off the solution energy, and hasn't been taken off. A route's highest saddle includes the making of any vacancy, and so is its activation energy in equilibrium, along its easiest direction. Routes and sites that aren't listed aren't compared, and may be lower.", "known_errors": "These solution energies haven't been checked against measurements. In compounds, activation energies were on average 51% off the measured ones, and 9 of 10 were too high. That misses our mark for the values. In tests, a final mesh 1.6 times as dense moved 9 solution energies by 0.03 eV on average (0.9% of their size, and 0.06 eV at most). Cells of twice the size moved 15 solution energies by 0.05 eV on average (1.4% of their size, and 0.19 eV at most). VASP in our DFT code's place moved 9 solution energies by 0.01 eV on average (0.3% of their size, and 0.03 eV at most).", "host": {"name": "θ-TaN", "structure": "WC type", "space_group": "P-6m2 (187)", "r²SCAN lattice constants, Å": [2.936, 2.936, 2.885], "r²SCAN bulk modulus, GPa": 357, "supercell": "128 sites, at least 11.54 Å from their images", "formation energy, eV per atom": {"r²SCAN": -1.33, "PBEsol": -1.33, "RPBE": -0.94, "optB86b-vdW": -1.33}, "r²SCAN mean Bader charges, e": {"Ta": 1.66, "N": -1.66}, "r²SCAN chemical potentials, in eV from the pure elements'": {"Ta-rich": {"Ta": 0.0, "N": -2.65}, "N-rich": {"Ta": -2.65, "N": 0.0}}}, "sites": {"on the Ta site": {"solution energy, eV": {"against pure Ta": {"r²SCAN": -0.07, "PBEsol": -0.09, "RPBE": -0.12, "optB86b-vdW": -0.18}, "Ta-rich": {"r²SCAN": -0.07, "PBEsol": -0.09, "RPBE": -0.12, "optB86b-vdW": -0.18}, "N-rich": {"r²SCAN": -2.72, "PBEsol": -2.76, "RPBE": -2.01, "optB86b-vdW": -2.85}}, "agreement": "r²SCAN, PBEsol, RPBE and optB86b-vdW put its value against pure Ta from -0.18 to -0.07 eV, a spread of 157% of r²SCAN's value.", "in r²SCAN": {"guest's nearest atoms' distances, Å": {"N": [2.27, 2.27, 2.27, 2.27, 2.27, 2.27], "Ta": [2.87, 2.87, 2.94, 2.94, 2.94, 2.94, 2.94, 2.94]}, "guest's Bader charge, e": 1.6, "guest's Bader volume, Å³": 8.6, "guest's moment, μB": 0.0, "relaxation volume, Å³": 1.3, "those distances in the perfect crystal, Å": {"N": [2.23, 2.23, 2.23, 2.23, 2.23, 2.23], "Ta": [2.88, 2.88]}, "guest's distance from the site, Å": 0.0, "largest move of a host atom, Å": 0.04, "strain energy of the fixed cell, eV": 0.0, "atoms around the guest (x y z from it, Å)": "N 1.49 -0.86 -1.48; N 1.49 -0.86 1.48; N 0.00 1.72 -1.48; N -1.49 -0.86 1.48; N 0.00 1.72 1.48; N -1.49 -0.86 -1.48; Ta 0.00 0.00 2.87; Ta 0.00 0.00 -2.87; Ta 2.94 -0.01 0.00; Ta -1.47 2.55 0.00; Ta 1.47 2.55 0.00; Ta 1.47 -2.54 0.00; Ta -2.94 0.00 0.00; Ta -1.47 -2.54 0.00"}}}, "compared": {"Ta-rich": {"each route's highest saddle over the guest on its lowest site, eV": {"by Ta vacancies": {"r²SCAN": 6.96, "PBEsol": 7.0, "RPBE": 6.17, "optB86b-vdW": 6.93}}}, "N-rich": {"each route's highest saddle over the guest on its lowest site, eV": {"by Ta vacancies": {"r²SCAN": 4.3, "PBEsol": 4.33, "RPBE": 4.28, "optB86b-vdW": 4.27}}}}, "run_times": ["r²SCAN relaxation of the perfect supercell, in our DFT code (128 atoms): 56 s on 16 vCPUs (AMD EPYC).", "r²SCAN single points at the full cutoff, on the fine mesh with a search for lower electronic states, and on the coarse mesh, in our DFT code (128 atoms): 532 s on 16 vCPUs (AMD EPYC).", "single points in PBEsol, RPBE, optB86b-vdW, in our DFT code (128 atoms): 117 s on 8 vCPUs (AMD EPYC).", "relaxations of a reference crystal or molecule in each functional, in our DFT code, 8 runs (1 to 2 atoms): 5 to 23 s each on 8 vCPUs (AMD EPYC).", "a search for single sites' forms with the learned potential PET-OMat-S 1.0, which only proposes structures (128 atoms): 61 s on 4 vCPUs (AMD EPYC).", "r²SCAN relaxations of one site, in our DFT code (128 atoms): 89 s on 8 vCPUs (Intel Xeon 6975P-C).", "r²SCAN single points at the full cutoff, on the fine mesh with a search for lower electronic states, and on the coarse mesh, in our DFT code (128 atoms): 38 s on one H100.", "single points in PBEsol, RPBE, optB86b-vdW, in our DFT code (128 atoms): 14 s on one H100."]}